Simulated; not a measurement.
{"film": "organosilicate glass (SiCOH) with one methyl group to each Si", "gas": "N₂", "method": "Plane-wave PAW DFT in VASP 6.6.1, at Γ, in fixed periodic cells with one neutral molecule or atom of the gas. The learned potential PET-MAD-S 1.6, with D3, proposed the sites and paths, and chose the optimiser's steps. Any structure here was then relaxed on r²SCAN+rVV10's own forces, with a cutoff of 400 eV and VASP's standard PAW datasets for most non-metals. Those settings also gave the vibrations, and leave multiple bonds such as N₂'s about 1% too long. Energies are single points at those structures, with more accurate datasets and a cutoff of 600 eV, in r²SCAN+rVV10, rev-vdW-DF2, PBE0-D3(BJ) and r²SCAN. The last lacks long-range dispersion, and any of them may prefer another site or path than the first's. Spin is assumed to be absent. Energies have no zero-point or thermal term, unless they say so.", "cells": "The film is modelled by 5 periodic cells, with no surface, which were chosen from 12 for a low energy and a wide gap. Each was built from chosen groups, with no dangling bond, by Wooten, Winer and Weaire's bond switching on our own rough springs, at a chosen 1.3 g/cm³, so its chemistry is assumed, and a deposited film has more defects. The learned potential PET-MAD-S 1.6 then relaxed each, with or without a brief anneal, and kept whichever of 70 or more local disturbances lowered it, and r²SCAN+rVV10 relaxed it to zero stress. This case tried 5 of them, with their atoms relaxed again in VASP.", "check_against_measurements": "This case has no verdict of its own. r²SCAN+rVV10's medians, with zero-point energy, were compared with measurements by marks that were set beforehand. For He, Ne, H₂, O₂, Ar and N₂ in plain, melt-quenched amorphous SiO₂ they're 0.07 eV from silica glass's heats of solution on average, and five bind too strongly. That passes the mark of 0.1 eV, but is 64% of their mean size, so it shows little more than that they're small. SiO₂ of ordinary density that was built by bond switching does the same.", "known_errors": "These are in r²SCAN+rVV10, with percentages of the values' mean size. A case's cells scatter by 0.12 eV (33%) on average, as a standard deviation, so a median of five is itself rough. In cells of 22 films, nearly all of light elements, eight k-points, relaxing at the final settings, or single points in a second code (our DFT code) each moved the value by at most 0.006 eV (under 2%) on average, as did eight copies of the cell with one molecule, in the learned potential. A harder search from another seed found a site more than 0.05 eV lower in 1 of 30 cells, by 0.38 eV (57% of that one).", "film_alone": {"atoms_in_a_cell": {"Si": 22, "C": 22, "O": 33, "H": 66}, "density_g_per_cm3": 1.49, "median_gap_at_Γ_eV": {"r²SCAN+rVV10": 5.89, "rev-vdW-DF2": 5.12, "PBE0-D3(BJ)": 7.6, "r²SCAN": 6.04}}, "definitions": "A cell's energy of solution is that of moving one molecule or atom from the vacuum to the lowest site found in that cell, and is negative where it binds. The gas has to stay whole, with no new covalent bond, though it may bind to a metal's ion, and H₂O, NH₃, HF and H₂ to any cation. The potential relaxed it from dozens of starts in each cell, and r²SCAN+rVV10 from the lowest few of those. A real film also has rare sites that cells so small lack, which could hold the first of a gas more tightly. The gas's vibrations are harmonic, with the film held. One whose force constant is negative or under 0.05 eV/Å² is listed as soft, and is raised to that wherever it's used. The film's strain energy is that of its atoms as they stand, with the gas taken away, minus the relaxed film's. Two of the film's atoms count as bonded up to 0.33 Å beyond their covalent radii's sum, but not a metal to a metal, Si or Ge, nor two cations that only share an edge. A bond is listed as broken or made only if their distance also changes by more than 0.5 Å.", "cells_with_a_value": 5, "free_gas_in_r²SCAN+rVV10": {"bonds_Å": [1.111], "wavenumbers_per_cm": [2500]}, "median_energy_of_solution_eV": {"r²SCAN+rVV10": -0.21, "rev-vdW-DF2": -0.18, "PBE0-D3(BJ)": -0.19, "r²SCAN": -0.01}, "methods_with_dispersion_agree": {"on_the_sign": true, "spread_eV": 0.03, "as_a_percent_of_r²SCAN+rVV10's": 14}, "r²SCAN+rVV10's_median_with_the_gas's_zero-point_energy_eV": -0.18, "by_cell": {"cell 1": {"energy_above_the_free_gas_eV": {"r²SCAN+rVV10": -0.23, "rev-vdW-DF2": -0.2, "PBE0-D3(BJ)": -0.21, "r²SCAN": -0.01}, "r²SCAN+rVV10": {"zero-point_energy_above_the_free_gas's_eV": 0.03, "gas's_wavenumbers_per_cm": [60, 90, 100, 100, 110, 2490], "gas's_bonds_Å": [1.112], "nearest_contacts_Å": "N···H 2.56, N···H 2.57, N···H 2.65, N···H 2.69, N···H 2.82, N···H 2.98", "gas's_Bader_charge": -0.02, "from_its_centre_to_the_untouched_film's_nearest_atom_Å": 2.64, "film's_largest_move_Å": "H 0.34", "film's_strain_energy_eV": 0.02, "film's_bonds_changed": "none", "gas's_atoms_from_its_centre_Å": "N 0.08 0.08 0.55; N -0.08 -0.08 -0.55", "film's_atoms_within_4_Å_of_that_centre": "H -2.68 0.60 -0.58; H -0.02 -1.80 2.28; H -1.24 1.79 1.94; H -1.65 -2.04 -1.37; O 2.58 -1.26 -1.34; H -1.06 1.60 -2.59; O 2.71 1.34 -1.26; H -1.10 -3.21 -0.16; H 0.60 2.20 -2.59; O 2.97 1.18 1.36; H 0.64 0.78 3.38; O 1.60 -3.20 0.11; C -1.95 -2.91 -0.79; O 1.71 3.24 0.25; Si 2.97 2.20 0.10; O -3.14 -1.56 1.43; C -0.43 2.45 -2.86; H 0.25 -2.68 -2.69; C 0.40 -2.74 2.64; Si 3.28 0.03 -2.02; Si 2.28 -2.85 -1.32; C -3.73 0.89 -0.69; C -1.93 2.44 2.49"}}, "cell 2": {"energy_above_the_free_gas_eV": {"r²SCAN+rVV10": -0.17, "rev-vdW-DF2": -0.16, "PBE0-D3(BJ)": -0.15, "r²SCAN": 0.04}, "r²SCAN+rVV10": {"zero-point_energy_above_the_free_gas's_eV": 0.03, "gas's_wavenumbers_per_cm": [50, 70, 90, 100, 110, 2490], "gas's_bonds_Å": [1.112], "nearest_contacts_Å": "N···H 2.58, N···H 2.59, N···H 2.72, N···H 2.85, N···H 2.93, N···H 2.97", "gas's_Bader_charge": -0.01, "from_its_centre_to_the_untouched_film's_nearest_atom_Å": 2.16, "film's_largest_move_Å": "H 0.72", "film's_strain_energy_eV": 0.06, "film's_bonds_changed": "none", "gas's_atoms_from_its_centre_Å": "N 0.49 -0.05 -0.25; N -0.49 0.05 0.25", "film's_atoms_within_4_Å_of_that_centre": "H -0.29 -1.51 -2.24; H 2.05 -1.26 1.43; H -0.86 2.73 -0.66; H 0.64 2.87 0.26; H -2.92 -1.12 -0.11; H 1.56 -2.69 -1.09; O 0.20 0.66 3.24; C 0.03 3.35 -0.51; H 3.21 -0.98 -0.86; C 2.33 -1.01 2.46; C -1.09 -1.72 -2.94; H 3.08 1.85 0.11; H -2.98 0.79 1.98; H 0.61 3.34 -1.44; H -2.35 -0.65 2.80; Si 0.86 -0.80 3.53; H -1.36 -0.77 -3.42; O -0.27 -1.92 3.23; H 2.91 -0.08 2.42; C -3.49 -1.38 -1.01; C -2.65 0.39 2.95"}}, "cell 3": {"energy_above_the_free_gas_eV": {"r²SCAN+rVV10": -0.22, "rev-vdW-DF2": -0.19, "PBE0-D3(BJ)": -0.19, "r²SCAN": -0.01}, "r²SCAN+rVV10": {"zero-point_energy_above_the_free_gas's_eV": 0.03, "gas's_wavenumbers_per_cm": [50, 70, 90, 100, 110, 2500], "gas's_bonds_Å": [1.112], "nearest_contacts_Å": "N···H 2.76, N···H 2.78, N···H 2.81, N···H 2.83, N···H 2.89, N···H 2.97", "gas's_Bader_charge": -0.02, "from_its_centre_to_the_untouched_film's_nearest_atom_Å": 2.39, "film's_largest_move_Å": "H 0.40", "film's_strain_energy_eV": 0.03, "film's_bonds_changed": "none", "gas's_atoms_from_its_centre_Å": "N -0.09 0.53 -0.15; N 0.09 -0.53 0.15", "film's_atoms_within_4_Å_of_that_centre": "H 0.22 0.55 2.71; H 1.17 -0.71 -2.44; H -0.85 1.18 -2.73; H 3.13 -0.32 0.35; H 1.38 1.04 -2.68; O -2.81 0.82 1.28; H 1.84 -0.15 2.63; O -3.13 -0.24 -1.13; H -0.27 -2.40 -2.32; C 1.25 0.67 3.04; H -1.00 -2.95 1.28; H -0.31 3.20 -1.04; C 1.77 0.05 -2.95; O 2.22 2.44 0.99; H 1.62 -3.01 -0.74; H 1.73 -2.59 2.03; H 2.79 0.00 -2.58; Si -3.79 -0.09 0.35; C -1.85 1.52 -3.02; H -1.71 -3.10 -1.56; Si 1.92 2.32 2.58"}}, "cell 4": {"energy_above_the_free_gas_eV": {"r²SCAN+rVV10": -0.19, "rev-vdW-DF2": -0.18, "PBE0-D3(BJ)": -0.19, "r²SCAN": -0.01}, "r²SCAN+rVV10": {"zero-point_energy_above_the_free_gas's_eV": 0.02, "gas's_wavenumbers_per_cm": [40, 50, 70, 80, 100, 2490], "gas's_bonds_Å": [1.112], "nearest_contacts_Å": "N···H 2.69, N···H 2.85, N···H 2.89, N···H 3.00, N···H 3.08, N···H 3.09", "gas's_Bader_charge": -0.01, "from_its_centre_to_the_untouched_film's_nearest_atom_Å": 2.29, "film's_largest_move_Å": "H 1.72", "film's_strain_energy_eV": 0.03, "film's_bonds_changed": "none", "gas's_atoms_from_its_centre_Å": "N -0.09 0.27 0.48; N 0.09 -0.27 -0.48", "film's_atoms_within_4_Å_of_that_centre": "H -0.85 2.30 -1.42; H -1.58 -0.70 2.50; H 2.06 -2.19 0.71; H 0.70 -3.02 -0.05; H 2.97 0.91 0.10; H -2.31 1.35 -1.76; H 2.23 2.21 1.04; O -2.45 -2.26 -0.01; H 2.88 -1.11 -1.52; C -1.82 2.32 -1.91; O 1.89 1.76 -2.39; C 1.77 -3.09 0.17; C 2.95 2.00 0.24; C -2.49 -1.28 2.66; O -2.74 -1.24 -2.42; H -3.87 0.52 -0.04; H -1.11 2.90 2.39; O 0.98 -0.26 -3.81; H 2.31 -3.12 -0.78"}}, "cell 5": {"energy_above_the_free_gas_eV": {"r²SCAN+rVV10": -0.21, "rev-vdW-DF2": -0.14, "PBE0-D3(BJ)": -0.2, "r²SCAN": 0.0}, "r²SCAN+rVV10": {"zero-point_energy_above_the_free_gas's_eV": 0.03, "gas's_wavenumbers_per_cm": [60, 70, 90, 100, 120, 2500], "gas's_bonds_Å": [1.112], "nearest_contacts_Å": "N···H 2.70, N···H 2.78, N···H 2.78, N···H 2.80, N···H 2.86, N···H 2.93", "gas's_Bader_charge": -0.01, "from_its_centre_to_the_untouched_film's_nearest_atom_Å": 1.13, "film's_largest_move_Å": "H 3.31", "film's_strain_energy_eV": 0.05, "film's_bonds_changed": "none", "gas's_atoms_from_its_centre_Å": "N -0.41 0.37 0.03; N 0.41 -0.37 -0.03", "film's_atoms_within_4_Å_of_that_centre": "H 2.49 1.32 -0.76; H 1.16 2.37 -1.27; H -2.38 -0.87 1.58; H -0.81 1.79 2.30; H 3.00 -0.86 0.87; O -1.01 -3.08 -0.42; O -0.54 0.24 -3.27; H -0.76 3.27 -0.18; H -1.35 -2.08 2.32; O -2.81 -0.07 -1.97; C 2.25 2.25 -1.29; O 1.05 -0.51 3.24; H 2.10 -2.70 -0.73; C -2.31 -1.94 1.83; C -0.29 1.99 3.24; Si -2.08 0.74 -3.16; Si -2.47 -3.00 0.32; H 1.30 -2.86 -2.30"}}}, "run_times": ["r²SCAN+rVV10 relaxation and vibrations of the free gas, in VASP (2 atoms): 443 s on 16 vCPUs (Intel Xeon).", "single points in r²SCAN+rVV10, then rev-vdW-DF2, then r²SCAN, then PBE0-D3(BJ), in VASP, 16 runs (2 to 145 atoms): 156 to 1,501 s each on 16 vCPUs (AMD EPYC, Intel Xeon).", "r²SCAN+rVV10 relaxation of the film alone, in VASP, 13 runs (143 atoms): 229 to 863 s each on 16 vCPUs (AMD EPYC, Intel Xeon).", "the search for sites and paths with the learned potential PET-MAD-S 1.6, 5 runs (145 atoms): 3,920 to 8,791 s each on 16 vCPUs (AMD EPYC, Intel Xeon).", "r²SCAN+rVV10 relaxation of the gas at a site, in VASP, 20 runs (145 atoms): 260 to 764 s each on 16 vCPUs (AMD EPYC, Intel Xeon).", "r²SCAN+rVV10 search for the saddle at a top, in VASP, 43 runs (145 atoms): 453 to 7,446 s each on 16 vCPUs (AMD EPYC, Intel Xeon).", "r²SCAN+rVV10 relaxations from both sides of the highest top, in VASP, 5 runs (145 atoms): 1,272 to 2,247 s each on 16 vCPUs (AMD EPYC, Intel Xeon).", "single points in r²SCAN+rVV10, in VASP, 10 runs (143 atoms): 227 to 490 s each on 16 vCPUs (AMD EPYC, Intel Xeon).", "r²SCAN+rVV10 vibrations of the gas in the held film, in VASP, 10 runs (145 atoms): 601 to 1,199 s each on 16 vCPUs (AMD EPYC, Intel Xeon)."]}